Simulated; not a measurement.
{"series": "The ions of HfCpₙ(NH2)2, in the gas", "what_changes": "the number of Cp ligands, n", "about": "These values are gathered from the members' own records, and the series may have further members that aren't given here. A pair of members is compared in the methods that have both. The methods disagree on it if two put it in opposite orders, each by more than any stated margin, and it's otherwise too close to tell if one is within that margin. Signs are counted likewise. A percentage is null where the mean size is within the margin. Agreement between methods doesn't show that they're right.", "quantities": [{"quantity": "the vertical ionisation energy, in eV", "methods_and_checks": ["Single points in PySCF, in a triple-zeta basis with diffuse functions (quadruple zeta for CCSD(T)), on ωB97X-D3(BJ) structures, with a shared spin–orbit shift and, unless the value is vertical, zero-point energy. A member may never have been made. The check that follows covers only the members that are marked as within it. On 24 measured vertical ionisation energies of transition metals' compounds (d⁰ and d¹⁰ halides and oxides, metallocenes and two carbonyls), ωB97M-V is off by a mean of 0.22 eV (2.3%), which passes the limit of 5% that was set beforehand, as do its trends."], "members": [{"member": "Hf(NH2)2", "ωB97M-V": 6.63, "PBE0-D3(BJ)": 6.4, "r²SCAN-D4": 6.26, "B2GP-PLYP-D3(BJ)": 6.5, "CCSD(T)": 6.69}, {"member": "HfCp(NH2)2", "ωB97M-V": 5.75, "PBE0-D3(BJ)": 5.81, "r²SCAN-D4": 5.9, "B2GP-PLYP-D3(BJ)": 5.76, "CCSD(T)": 5.8}, {"member": "HfCp2(NH2)2", "ωB97M-V": 7.59, "PBE0-D3(BJ)": 7.19, "r²SCAN-D4": 7.02, "B2GP-PLYP-D3(BJ)": 7.43}], "agreement": {"margin": 0.05, "all methods": {"on_each_member's_sign": {"agree": 3, "disagree": 0}, "on_each_pair's_order": {"agree": 3, "disagree": 0}}, "PBE0-D3(BJ) against ωB97M-V": {"on_each_member's_sign": {"agree": 3, "disagree": 0}, "on_each_pair's_order": {"agree": 3, "disagree": 0}, "mean_difference": -0.19, "mean_absolute_difference_as_percent_of_the_mean_size": 3.5, "mean_absolute_difference_in_changes_between_members_as_percent_of_their_mean_size": 25.0}, "r²SCAN-D4 against ωB97M-V": {"on_each_member's_sign": {"agree": 3, "disagree": 0}, "on_each_pair's_order": {"agree": 3, "disagree": 0}, "mean_difference": -0.263, "mean_absolute_difference_as_percent_of_the_mean_size": 5.5, "mean_absolute_difference_in_changes_between_members_as_percent_of_their_mean_size": 39.1}, "B2GP-PLYP-D3(BJ) against ωB97M-V": {"on_each_member's_sign": {"agree": 3, "disagree": 0}, "on_each_pair's_order": {"agree": 3, "disagree": 0}, "mean_difference": -0.0933, "mean_absolute_difference_as_percent_of_the_mean_size": 1.5, "mean_absolute_difference_in_changes_between_members_as_percent_of_their_mean_size": 9.2}, "CCSD(T) against ωB97M-V": {"on_each_member's_sign": {"agree": 2, "disagree": 0}, "on_each_pair's_order": {"agree": 1, "disagree": 0}, "mean_difference": 0.055, "mean_absolute_difference_as_percent_of_the_mean_size": 0.9, "mean_absolute_difference_in_changes_between_members_as_percent_of_their_mean_size": 1.1}}}, {"quantity": "the adiabatic ionisation energy, in eV", "methods_and_checks": ["Single points in PySCF, in a triple-zeta basis with diffuse functions (quadruple zeta for CCSD(T)), on ωB97X-D3(BJ) structures, with a shared spin–orbit shift and, unless the value is vertical, zero-point energy. A member may never have been made. Each ion has the lowest form that any start reached. Other isomers weren't searched for, and may lie lower. The check that follows covers only the members that are marked as within it. On 23 measured adiabatic ionisation energies of transition metals' compounds (small oxides, carbonyls, Cp compounds and three monofluorides), ωB97M-V is off by a mean of 0.22 eV (2.9%), which passes the limit of 5% that was set beforehand, as do its trends."], "members": [{"member": "Hf(NH2)2", "ωB97M-V": 6.36, "PBE0-D3(BJ)": 6.1, "r²SCAN-D4": 5.88, "B2GP-PLYP-D3(BJ)": 6.26, "CCSD(T)": 6.47}, {"member": "HfCp(NH2)2", "ωB97M-V": 5.47, "PBE0-D3(BJ)": 5.52, "r²SCAN-D4": 5.59, "B2GP-PLYP-D3(BJ)": 5.5, "CCSD(T)": 5.56}, {"member": "HfCp2(NH2)2", "ωB97M-V": 7.27, "PBE0-D3(BJ)": 6.99, "r²SCAN-D4": 6.93, "B2GP-PLYP-D3(BJ)": 7.18}], "agreement": {"margin": 0.05, "all methods": {"on_each_member's_sign": {"agree": 3, "disagree": 0}, "on_each_pair's_order": {"agree": 3, "disagree": 0}}, "PBE0-D3(BJ) against ωB97M-V": {"on_each_member's_sign": {"agree": 3, "disagree": 0}, "on_each_pair's_order": {"agree": 3, "disagree": 0}, "mean_difference": -0.163, "mean_absolute_difference_as_percent_of_the_mean_size": 3.1, "mean_absolute_difference_in_changes_between_members_as_percent_of_their_mean_size": 18.3}, "r²SCAN-D4 against ωB97M-V": {"on_each_member's_sign": {"agree": 3, "disagree": 0}, "on_each_pair's_order": {"agree": 3, "disagree": 0}, "mean_difference": -0.233, "mean_absolute_difference_as_percent_of_the_mean_size": 4.9, "mean_absolute_difference_in_changes_between_members_as_percent_of_their_mean_size": 33.3}, "B2GP-PLYP-D3(BJ) against ωB97M-V": {"on_each_member's_sign": {"agree": 3, "disagree": 0}, "on_each_pair's_order": {"agree": 3, "disagree": 0}, "mean_difference": -0.0533, "mean_absolute_difference_as_percent_of_the_mean_size": 1.2, "mean_absolute_difference_in_changes_between_members_as_percent_of_their_mean_size": 7.2}, "CCSD(T) against ωB97M-V": {"on_each_member's_sign": {"agree": 2, "disagree": 0}, "on_each_pair's_order": {"agree": 1, "disagree": 0}, "mean_difference": 0.1, "mean_absolute_difference_as_percent_of_the_mean_size": 1.7, "mean_absolute_difference_in_changes_between_members_as_percent_of_their_mean_size": 2.2}}}, {"quantity": "the adiabatic electron affinity, in eV", "methods_and_checks": ["Single points in PySCF, in a triple-zeta basis with diffuse functions (quadruple zeta for CCSD(T)), on ωB97X-D3(BJ) structures, with a shared spin–orbit shift and, unless the value is vertical, zero-point energy. A member may never have been made. Each ion has the lowest form that any start reached. Other isomers weren't searched for, and may lie lower. The check that follows covers only the members that are marked as within it. On 36 measured adiabatic electron affinities of transition metals' compounds (mostly oxides and carbonyls, with only two halides), ωB97M-V is off by a mean of 0.20 eV (9.8%), which passes the limit of 12% that was set beforehand, as do its trends."], "members": [{"member": "Hf(NH2)2", "note": "Hf(NH2)2⁻ holds its electron so weakly that more diffuse functions might bind it markedly more.", "ωB97M-V": 0.05, "PBE0-D3(BJ)": 0.21, "r²SCAN-D4": 0.43, "B2GP-PLYP-D3(BJ)": 0.08, "CCSD(T)": 0.11}, {"member": "HfCp(NH2)2", "note": "The lowest form found of HfCp(NH2)2⁻ doesn't hold its electron in ωB97M-V."}, {"member": "HfCp2(NH2)2", "note": "In ωB97M-V the anion lies above the neutral and a free electron, so it's at best metastable. HfCp2(NH2)2⁻ holds its electron so weakly that more diffuse functions might bind it markedly more.", "ωB97M-V": -0.69, "PBE0-D3(BJ)": -0.62, "r²SCAN-D4": -0.57, "B2GP-PLYP-D3(BJ)": -0.7}], "agreement": {"margin": 0.05, "all methods": {"on_each_member's_sign": {"agree": 1, "disagree": 0, "too_close_to_tell": 1}, "on_each_pair's_order": {"agree": 1, "disagree": 0}}, "PBE0-D3(BJ) against ωB97M-V": {"on_each_member's_sign": {"agree": 1, "disagree": 0, "too_close_to_tell": 1}, "on_each_pair's_order": {"agree": 1, "disagree": 0}, "mean_difference": 0.115, "mean_absolute_difference_as_percent_of_the_mean_size": 31.1, "mean_absolute_difference_in_changes_between_members_as_percent_of_their_mean_size": 12.2}, "r²SCAN-D4 against ωB97M-V": {"on_each_member's_sign": {"agree": 1, "disagree": 0, "too_close_to_tell": 1}, "on_each_pair's_order": {"agree": 1, "disagree": 0}, "mean_difference": 0.25, "mean_absolute_difference_as_percent_of_the_mean_size": 67.6, "mean_absolute_difference_in_changes_between_members_as_percent_of_their_mean_size": 35.1}, "B2GP-PLYP-D3(BJ) against ωB97M-V": {"on_each_member's_sign": {"agree": 1, "disagree": 0, "too_close_to_tell": 1}, "on_each_pair's_order": {"agree": 1, "disagree": 0}, "mean_difference": 0.01, "mean_absolute_difference_as_percent_of_the_mean_size": 5.4, "mean_absolute_difference_in_changes_between_members_as_percent_of_their_mean_size": 5.4}}}, {"quantity": "the peak of the total cross section for ionisation by electrons, in Å²", "methods_and_checks": ["The binary-encounter-Bethe (BEB) model, on PySCF's Hartree–Fock orbitals with its threshold moved to DFT's ionisation energy, or on G₀W₀'s levels from ωB97X-D3(BJ). Both have core potentials beyond Ne. On 1 measured peak cross section of a transition metal's compound, BEB on Hartree–Fock's levels is off by 0.30 Å² (2.0%), but that is too few to judge."], "members": [{"member": "Hf(NH2)2", "BEB on Hartree–Fock's levels": 10.8, "BEB on G₀W₀'s levels": 12.1}, {"member": "HfCp(NH2)2", "BEB on Hartree–Fock's levels": 21.0, "BEB on G₀W₀'s levels": 23.9}, {"member": "HfCp2(NH2)2", "BEB on Hartree–Fock's levels": 31.1, "BEB on G₀W₀'s levels": 35.7}], "agreement": {"BEB on G₀W₀'s levels against BEB on Hartree–Fock's levels": {"on_each_member's_sign": {"agree": 3, "disagree": 0}, "on_each_pair's_order": {"agree": 3, "disagree": 0}, "mean_difference": 2.93, "mean_absolute_difference_as_percent_of_the_mean_size": 14.0, "mean_absolute_difference_in_changes_between_members_as_percent_of_their_mean_size": 16.3}}}, {"quantity": "the mean static electronic polarisability, in Å³", "methods_and_checks": ["ωB97M-V without its VV10 term, in PySCF, with all electrons in x2c-TZVPPall and diffuse functions. The polarisability is the electronic part alone, from the dipole in small static fields. The check that follows covers only the members that are marked as within it. On 16 measured polarisabilities (of hydrides, halides, three metallocenes and OsO4), ωB97M-V is off by a mean of 0.31 Å³ (3.6%), which passes the limit of 6% that was set beforehand, as do its trends."], "members": [{"member": "Hf(NH2)2", "ωB97M-V": 14.6}, {"member": "HfCp(NH2)2", "ωB97M-V": 17.7}, {"member": "HfCp2(NH2)2", "ωB97M-V": 23.3}]}]}